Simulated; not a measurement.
{"formula": "Rb2PtCl4", "space_group": "P4/mmm", "property": "effective masses", "method": {"name": "r²SCAN+rVV10 without spin–orbit coupling or phonons, as the bare bands' conductivity masses, averaged over each edge's carriers at 300 K", "program": "The DFT code and BoltzTraP2 26.3.1"}, "notes": ["A carrier's mass is the harmonic mean over directions.", "The distance to the next band is the least at one k-point, among the states within 0.1 eV of the edge.", "Spin–orbit coupling on its heavy atoms can change the masses markedly.", "The remaining notes are on the crystal's structure and ground state.", "In our tests on compounds of Rh, Ir, Pd, Pt or Au with oxygen or a halogen, the gap in r²SCAN+rVV10 was typically 30 to 50% narrower than HSE06's, which may itself be too wide.", "With spin–orbit coupling a gap in r²SCAN+rVV10 is usually too narrow, so it needn't be nearer the real one than the gap without."], "caution": "Some of these results are doubtful; see the notes after them.", "structure": {"cell": {"a": 7.11, "c": 4.317}, "sites": [["Rb", "2e", 0, 0.5, 0.5], ["Pt", "1a", 0, 0, 0], ["Cl", "4j", 0.2302, 0.2302, 0]], "relaxed_in": "r²SCAN+rVV10", "starting_structure": "a calculated one, made by putting other elements into a structure from the Materials Project or the Crystallography Open Database and relaxing it with the learned potential PET-OMat"}, "values": {"electron_mass_mₑ": 1.0, "electron_masses_by_direction_mₑ": {"in the ab plane": 0.69, "along c": 7.8}, "electron_density_of_states_mass_mₑ": 1.5, "effective_density_of_conduction_states_at_300_K_per_cm3": 4.4e+19, "conduction_bottom_at": "M", "distance_to_the_next_conduction_band_eV": 3.27, "hole_mass_mₑ": 9.3, "hole_masses_by_direction_mₑ": {"in the ab plane": 19, "along c": 4.6}, "hole_density_of_states_mass_mₑ": 15, "effective_density_of_valence_states_at_300_K_per_cm3": 1.4e+21, "valence_top_at": "X", "distance_to_the_next_valence_band_eV": 0.0}, "ground_state": {"method": "r²SCAN+rVV10", "program": "dft", "energy_above_hull_meV_per_atom": 28, "magnetic_order": "none"}, "notes_on_the_results": {"notes": ["The valence band comes within 0.02 eV of its top at M too."], "on_the_method": {"known_error": "We have no test on bands as narrow as its holes', whose masses depend strongly on the functional, and whose real carriers often hop as small polarons."}}, "run_times": {"this_property": ["r²SCAN+rVV10 single point with band energies (7 atoms, 48 k-points, bands at 36 k-points): 11 s on 4 vCPUs (Intel Xeon).", "r²SCAN+rVV10 single point with band energies, 4 runs (7 atoms, 48 k-points): from 6 s (bands at 162 k-points) to 13 s (bands at 320 k-points) on 16 vCPUs (Intel Xeon), summing to 43 s.", "BoltzTraP2, band interpolation and Boltzmann transport (7 atoms, 5 bands, 413 irreducible k-points): 5 s on 4 vCPUs (AMD EPYC).", "Together these used 13 vCPU-minutes."]}}